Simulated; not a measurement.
{"formula": "VWAl", "space_group": "Cmcm", "property": "orbital make-up of the electronic states", "method": {"name": "r²SCAN, with Löwdin's projections of the states", "program": "our DFT code", "known_error": "In our tests on 61 crystals, our DFT code and VASP agreed within 0.05 eV on a centre and 1 point on a share nine times in ten, but another choice of orbitals often changes a share by 10 to 60% of itself, and typically moves a centre by 0.1 eV, or by 0.3 for an early metal's d and 0.7 for a metal's p."}, "notes": ["Our DFT code projects the states on free atoms' orbitals, made orthogonal by Löwdin's method, and our own script averages over energy, so counts and shares are approximate.", "A shell's centre is the mean energy of the middle 80% of its filled states, over all its element's atoms, and its marks are the means around their 10% and 90% points. Its count includes its share of the bonds, so a formally empty shell has one too.", "Energies are from the Fermi level, and states are counted down to −17 eV. A shell may have gaps between its marks, so its centre is a mean and needn't be a level. Weight in a distant band can pull a mark far out, and the centre too.", "Densities of states are of both spins, and are converged to about 5%, except beside narrow peaks and in dips. Those at the Fermi level are averaged over about 0.1 eV, so beside a steep edge they take in its tail.", "The rest of the states lies in shells that aren't named, such as most elements' outer s, or in no orbital, as between the atoms. Most metals' empty p shells aren't projected on, so their neighbours' counts and shares take in part of that weight.", "These states are calculated without spin–orbit coupling, which would split W 5d."], "structure": {"cell": {"a": 3.135, "b": 12.997, "c": 4.271}, "sites": [["V", "4c", 0, 0.0832, 0.25], ["W", "4c", 0, 0.4152, 0.25], ["Al", "4c", 0, 0.747, 0.25]], "relaxed_in": "r²SCAN", "starting_structure": "a calculated one from the Alexandria database"}, "values": {"filled_shells": {"V 3d": {"electrons_per_atom": 3.9, "centre_eV": -1.91, "lower_mark_eV": -4.0, "upper_mark_eV": -0.5}, "W 5d": {"electrons_per_atom": 5.1, "centre_eV": -2.46, "lower_mark_eV": -4.5, "upper_mark_eV": -0.8}, "Al 3p": {"electrons_per_atom": 2.3, "centre_eV": -4.02, "lower_mark_eV": -7.9, "upper_mark_eV": -1.2}}, "states_at_the_fermi_level_per_eV_per_atom": 0.37, "mean_states_per_eV_per_atom_in_ranges_from_the_fermi_level": {"−1.5 to 0 eV": 0.85, "−0.3 to 0 eV": 0.36, "0 to 0.3 eV": 0.5, "0 to 1.5 eV": 0.65}, "shares_at_the_fermi_level_percent": {"V 3d": 51, "W 5d": 30, "Al 3p": 8, "the rest": 12}, "states_at_the_fermi_level_per_eV_per_atom_of_its_element": {"V 3d": 0.56, "W 5d": 0.32, "Al 3p": 0.087}}, "ground_state": {"method": "r²SCAN", "program": "our DFT code", "energy_above_hull_meV_per_atom": 91, "magnetic_order": "none"}, "notes_on_the_results": {"notes": ["Within 1.5 eV of the Fermi level the density of states, per eV and atom and averaged over about 0.1 eV, is highest (1.43) at −1.25 eV. It stays above half of that from −2.78 to −0.53 eV, which reaches beyond those 1.5 eV. Within 1.5 eV of the Fermi level it is lowest (0.34) at −0.10 eV."]}, "run_times": {"this_property": ["Our DFT code, r²SCAN single point with density of states (6 atoms, 1,152 k-points, 7,260-point k-mesh for the density of states): 14 s on 16 vCPUs (AMD EPYC)."]}}